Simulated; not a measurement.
{"formula": "InSb", "space_group": "F-43m", "property": "point defect", "of": {"defect": "Sn on Sb's site"}, "method": {"name": "r²SCAN+rVV10 supercell at one k-point, searched from several starting structures in PBEsol, corrected for its size, and set against HSE06's band edges, with the energies of the states that are stable or nearly so from a larger supercell of 128 atoms", "program": "VASP 6.6.1, with our DFT code for the band edges and the permittivity, and pydefect 0.10.1 for the correction", "known_error": "Twenty-four acceptors' levels were 0.26 eV from measured ones on average, and mostly too deep; formation energies were 0.5 eV off for Schottky and Frenkel pairs, nearly all in halides, and a like calculation of neutral oxygen vacancies was 0.8 eV off; those tests had no larger supercell, with which 21 acceptors' error fell from 0.22 to 0.16 eV."}, "notes": ["Charges from +1 to −1 were calculated, in a supercell of 54 atoms whose images lie 13.8 Å apart. There, at one mean-value k-point, away from Γ, VASP relaxed six defect structures with PBEsol, and then, with r²SCAN+rVV10, the best at each charge that the defect held. A relaxation stops, often at its first step in the second functional, once it is predicted to gain under 4 meV more in the first or 8 meV in the second, and that gain is counted. One that runs out of steps may have up to 50 meV left. The size correction (after Kumagai and Oba) uses a static permittivity of 16.0, from our DFT code's perturbation theory with r²SCAN. That functional gives this crystal a direct gap of only 0.12 eV, so the permittivity is a rough one, from a coarse k-mesh that avoids the points of high symmetry.", "The remaining notes are on the crystal's structure and ground state.", "With spin–orbit coupling a gap in r²SCAN+rVV10 is usually too narrow, so it needn't be nearer the real one than the gap without."], "caution": "Some of these results are doubtful; see the notes after them.", "structure": {"cell": {"a": 6.521}, "sites": [["In", "4a", 0, 0, 0], ["Sb", "4c", 0.25, 0.25, 0.25]], "relaxed_in": "r²SCAN+rVV10", "starting_structure": "a measured one from the Crystallography Open Database"}, "values": {"host_band_gap_eV": 0.36, "stable_charges": [0, -1], "transition_levels": [{"charges": "0/-1", "above_valence_band_eV": 0.07, "below_conduction_band_eV": 0.29, "kind": "probably a shallow acceptor"}], "formation_energy_with_fermi_level_at_valence_band_top_eV": {"0": 0.57, "-1": 0.64}, "formation_energy_with_fermi_level_in_mid_gap_eV": 0.46, "growth_for_these_energies": {"favours_the_defect": "most", "chemical_potentials_from_elements_at_0_K_eV": {"Sn": 0.0, "Sb": -0.4}, "in_equilibrium_with": ["elemental In", "elemental Sn"]}, "unpaired_electrons": {"0": 1, "-1": 0}}, "ground_state": {"method": "r²SCAN+rVV10", "program": "our DFT code", "energy_above_hull_meV_per_atom": 0, "magnetic_order": "none"}, "notes_on_the_results": {"notes": ["Aligned by the mean electrostatic potential, HSE06's valence-band top lies 0.13 eV below r²SCAN+rVV10's, and its conduction-band bottom 0.13 eV above r²SCAN+rVV10's, whose gap is 0.11 eV with the supercell's settings. Spin–orbit coupling is left out, and may narrow that gap by up to a few tenths of an eV. Unless it is said below, a deep level stays put while those edges move, so its depth changes by that edge's shift.", "With r²SCAN+rVV10, VASP also relaxed the states that are stable or nearly so in a larger supercell, of 128 atoms whose images lie 18.4 Å apart, and corrected them likewise. That changed their energies by +0.03 eV at 0 and −0.01 eV at −1. The results include those changes, while the structures and any other state's energy are the first cell's. Counting from the valence-band top, the first cell alone gave (0/−1) at 0.11 eV.", "At a charge of 0 the hole has a wide orbital made of the band's own states, so that hole's energy is counted from the valence-band top, and moves with it from r²SCAN to HSE06.", "At a charge of −1, it has 4 In at 2.75 Å, where Sb had 4 In at 2.82 Å. At a charge of 0, with one unpaired electron, it has 4 In at 2.75 to 2.78 Å, where Sb had 4 In at 2.82 Å.", "The level (0/−1) is probably shallow, since nearly all of its depth is the correction for the cell's size. Only the nearest neighbours are listed, so longer bonds may be left out.", "The remaining notes are on the crystal's structure and ground state.", "In r²SCAN+rVV10, a gap as narrow as this crystal's is often half the real one, or less."]}, "run_times": {"this_property": ["Our DFT code, r²SCAN single point, 2 runs (2 atoms): 3 s (8×8×8 k-mesh) and 7 s (5×5×5 k-mesh) on 4 vCPUs (Intel Xeon).", "Our DFT code, r²SCAN single point with band energies, 4 runs (2 atoms, 7×7×7 k-mesh): from 4 s (bands at 4 k-points) to 12 s (bands at 2 k-points) on 4 vCPUs (Intel Xeon), summing to 30 s.", "Our DFT code, HSE06 single point (2 atoms, 6×6×6 k-mesh): 5 s on 16 vCPUs (Intel Xeon).", "Our DFT code, HSE06 single point with band energies, 3 runs (2 atoms, 6×6×6 k-mesh, bands at 2 k-points): 9 to 46 s each on 16 vCPUs (Intel Xeon), summing to 65 s.", "Our DFT code, r²SCAN DFPT permittivity and Born charges with their ground state (2 atoms, 5×5×5 k-mesh): 37 s on 4 vCPUs (Intel Xeon).", "Our DFT code, r²SCAN DFPT Γ-point phonons with their ground state (2 atoms, 5×5×5 k-mesh): 40 s on 4 vCPUs (Intel Xeon).", "pydefect, finite-size charge corrections, 7 runs: 2 s each on 4 vCPUs (AMD EPYC), summing to 14 s.", "Its runs, timed or not, include those on the perfect crystal, and any on an element, but not those behind its hull of competing phases."]}}